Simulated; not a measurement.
{"formula": "BaCeI4", "space_group": "C2/c", "property": "orbital make-up of the electronic states", "method": {"name": "r²SCAN+U (U = 1 eV on Ce), with Löwdin's projections of the states", "program": "dft", "known_error": "We haven't tested it with a U on an f shell, and without a U another choice of orbitals often changes a share by 10 to 60% of itself, and typically moves a centre by 0.1 eV, or by 0.3 for an early metal's d and 0.7 for a metal's p."}, "notes": ["The DFT code projects the states on free atoms' orbitals, made orthogonal by Löwdin's method, and our own script averages over energy, so counts and shares are approximate.", "A shell's centre is the mean energy of the middle 80% of its filled states, over all its element's atoms, and its marks are the means around their 10% and 90% points. Its count includes its share of the bonds, so a formally empty shell has one too.", "Energies are from the Fermi level, and states are counted down to −12 eV, or −17 for Ba 5p, Ce 5d and I 5p. A shell may have gaps between its marks, so its centre is a mean and needn't be a level. Weight in a distant band can pull a mark far out, and the centre too.", "The U lowers the filled states of the shell that it acts on and raises the empty ones, so these figures depend on its size.", "Densities of states are of both spins, and are converged to about 5%, except beside narrow peaks and in dips. Those at the Fermi level are averaged over about 0.1 eV, so beside a steep edge they take in its tail.", "The rest of the states lies in shells that aren't named, such as most elements' outer s, or in no orbital, as between the atoms. Most metals' empty p shells aren't projected on, so their neighbours' counts and shares take in part of that weight.", "The empty d shell of Ba is projected on for the shares, and not for the counts.", "The d shells of Ba and Ce are wide enough to take in part of the neighbours' states, so their weight in the filled states and at the Fermi level can be too high.", "These states are calculated without spin–orbit coupling, which would split Ba 5p, Ce 4f and I 5p.", "The remaining notes are on the crystal's structure and ground state.", "r²SCAN+U can choose the wrong magnetic order, or give one to a crystal that really has none."], "caution": "The crystal's structure or ground state is in some doubt; see the notes after the results.", "structure": {"cell": {"a": 10.498, "b": 15.265, "c": 7.547, "beta": 122.84}, "sites": [["Ba", "4e", 0, 0.1353, 0.25], ["Ce", "4e", 0, 0.5002, 0.25], ["I", "8f", 0.1164, 0.3256, 0.5849], ["I", "8f", 0.2022, 0.0622, 0.7758]], "relaxed_in": "r²SCAN+U (U = 1 eV on Ce)", "starting_structure": "a measured one from the Crystallography Open Database"}, "values": {"filled_shells": {"Ba 5p": {"electrons_per_atom": 6.0, "centre_eV": -15.71, "lower_mark_eV": -15.9, "upper_mark_eV": -14.8}, "Ce 5d": {"electrons_per_atom": 1.8, "centre_eV": null, "lower_mark_eV": null, "upper_mark_eV": -0.6}, "Ce 4f": {"electrons_per_atom": 1.4, "centre_eV": -1.01, "lower_mark_eV": -1.8, "upper_mark_eV": -0.1}, "I 5p": {"electrons_per_atom": 5.5, "centre_eV": -4.6, "lower_mark_eV": -5.7, "upper_mark_eV": -3.7}}, "states_at_the_fermi_level_per_eV_per_atom": 0.53, "mean_states_per_eV_per_atom_in_ranges_from_the_fermi_level": {"−1.5 to 0 eV": 0.22, "−0.3 to 0 eV": 0.27, "0 to 0.3 eV": 0.28, "0 to 1.5 eV": 0.98}, "shares_at_the_fermi_level_percent": {"Ce 4f": 85, "Ce 5d": 12, "I 5p": 1, "Ba 5d": 1, "the rest": 2}, "states_at_the_fermi_level_per_eV_per_atom_of_its_element": {"Ba 5d": 0.019, "Ce 5d": 0.38, "Ce 4f": 2.69, "I 5p": 0.007}}, "ground_state": {"method": "r²SCAN+U", "program": "dft", "energy_above_hull_meV_per_atom": 0, "magnetic_order": "antiferromagnetic", "kind_of_order_is_decided_in_this_method": false}, "notes_on_the_results": {"notes": ["Part of Ce 5d lies far down, among the s bands, which pull its lower mark down to −10.6 eV, and can pull its centre too, which comes out at −3.83 eV, so neither is given as a value.", "Within 1.5 eV of the Fermi level the density of states, per eV and atom and averaged over about 0.1 eV, is highest (2.29) at +1.35 eV. Unaveraged, it is under 0.002, as in a gap or a very light band, from about −0.72 to −0.28 eV.", "The remaining notes are on the crystal's structure and ground state.", "Its volume ends 6% larger than in the measured structure from which it began, which is beyond the usual error.", "The magnetic order is undecided, since the lowest states are too close to rank with confidence.", "An order of the f orbitals shifts atoms by up to 0.01 Å, which is averaged out in the structure that is given.", "The electrons with a U may settle in several states, and this is the lowest that a search found in this cell.", "The crystal comes out as a metal with its U, which suits insulators: a U favours moments, and an order of charges or orbitals that would open a gap can be missed."]}, "run_times": {"this_property": ["r²SCAN+U single point with density of states, 2 runs (24 atoms, 75 k-points, 320-point k-mesh for the density of states, spin-polarised): 9.6 to 11 min each on 16 vCPUs (AMD EPYC).", "Of these, the runs added for the analysis of the shells (methods run: r²SCAN+U) used 2.8 vCPU-hours.", "Of these, the runs added for the analysis of the Fermi level (methods run: r²SCAN+U) used 2.6 vCPU-hours.", "A calculation may also rest on runs that weren't added for it."]}}